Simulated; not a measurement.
{"formula": "Ni3ZnB2", "space_group": "C2/m", "property": "orbital make-up of the electronic states", "method": {"name": "r²SCAN, with Löwdin's projections of the states", "program": "our DFT code", "known_error": "In our tests on 61 crystals, our DFT code and VASP agreed within 0.05 eV on a centre and 1 point on a share nine times in ten, but another choice of orbitals often changes a share by 10 to 60% of itself, and typically moves a centre by 0.1 eV, or by 0.3 for an early metal's d and 0.7 for a metal's p."}, "notes": ["Our DFT code projects the states on free atoms' orbitals, made orthogonal by Löwdin's method, and our own script averages over energy, so counts and shares are approximate.", "A shell's centre is the mean energy of the middle 80% of its filled states, over all its element's atoms, and its marks are the means around their 10% and 90% points. Its count includes its share of the bonds, so a formally empty shell has one too.", "In our tests against measurement (in arXiv:1505.05245 and arXiv:2007.11150), r²SCAN put the d states of Zn and Cd 1.6 to 3.2 eV too high.", "Energies are from the Fermi level, and states are counted down to −12 eV, or −17 for Zn 3d and B 2p. A shell may have gaps between its marks, so its centre is a mean and needn't be a level. Weight in a distant band can pull a mark far out, and the centre too.", "Densities of states are of both spins, and are converged to about 5%, except beside narrow peaks and in dips. Those at the Fermi level are averaged over about 0.1 eV, so beside a steep edge they take in its tail.", "The rest of the states lies in shells that aren't named, such as most elements' outer s, or in no orbital, as between the atoms. Most metals' empty p shells aren't projected on, so their neighbours' counts and shares take in part of that weight."], "caution": "The crystal's structure or ground state is in some doubt; see the notes after the results.", "structure": {"cell": {"a": 9.425, "b": 2.854, "c": 8.359, "beta": 101.36}, "sites": [["Ni", "4i", 0.0054, 0, 0.2106], ["Ni", "4i", 0.1383, 0, 0.502], ["Ni", "4i", 0.282, 0, 0.2482], ["Zn", "4i", 0.3617, 0, 0.9753], ["B", "4i", 0.3434, 0, 0.6852], ["B", "4i", 0.4847, 0, 0.3872]], "relaxed_in": "r²SCAN", "starting_structure": "a measured one from the Crystallography Open Database"}, "values": {"filled_shells": {"Ni 3d": {"electrons_per_atom": 8.8, "centre_eV": -2.59, "lower_mark_eV": -5.0, "upper_mark_eV": -1.1}, "Zn 3d": {"electrons_per_atom": 10.0, "centre_eV": -7.65, "lower_mark_eV": -8.2, "upper_mark_eV": -6.9}, "B 2p": {"electrons_per_atom": 2.8, "centre_eV": -5.61, "lower_mark_eV": -9.8, "upper_mark_eV": -1.8}}, "states_at_the_fermi_level_per_eV_per_atom": 0.31, "mean_states_per_eV_per_atom_in_ranges_from_the_fermi_level": {"−1.5 to 0 eV": 0.74, "−0.3 to 0 eV": 0.32, "0 to 0.3 eV": 0.3, "0 to 1.5 eV": 0.25}, "shares_at_the_fermi_level_percent": {"Ni 3d": 62, "B 2p": 21, "the rest": 17}, "states_at_the_fermi_level_per_eV_per_atom_of_its_element": {"Ni 3d": 0.39, "Zn 3d": 0.008, "B 2p": 0.19}}, "ground_state": {"method": "r²SCAN", "program": "our DFT code", "energy_above_hull_meV_per_atom": 0, "magnetic_order": "none"}, "notes_on_the_results": {"notes": ["Within 1.5 eV of the Fermi level the density of states, per eV and atom and averaged over about 0.1 eV, is highest (1.96) at −1.45 eV. It stays above half of that from −2.98 to −1.18 eV. Within 1.5 eV of the Fermi level it is lowest (0.18) at +0.85 eV.", "The remaining notes are on the crystal's structure and ground state.", "Learned potentials relaxed some other structures of this formula and put them higher, and DFT didn't calculate them, so one may still be lower."]}, "run_times": {"this_property": ["Our DFT code, r²SCAN single point with density of states (12 atoms, 845 k-points, 4,608-point k-mesh for the density of states): 45 s on 16 vCPUs (AMD EPYC)."]}}